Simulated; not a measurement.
{"formula": "CsRbCd2Sb2", "space_group": "P4mm", "property": "relaxed structure and formation energy", "method": {"name": "r²SCAN+rVV10", "program": "dft"}, "notes": ["A learned potential took the relaxation's first steps, and DFT finished it. No distortion of lower symmetry was looked for, except any that an order of spins or orbitals brings, so the crystal may be unstable against one.", "The values with spin–orbit coupling rest on a further run, with no atom moved. All the others leave it out.", "The hull is built from a list of measured and predicted phases of these elements, in the same method. Most of those were relaxed by a learned potential and then loosely by DFT, which in a few left the potential's cell as it was.", "A label such as Sb1 counts that element's sites, in the structure's order.", "The formation energy is relative to bcc Cs, bcc Rb, hcp Cd and rhombohedral Sb."], "caution": "Some of these results are doubtful; see the notes after them.", "structure": {"cell": {"a": 4.899, "c": 8.726}, "sites": [["Cs", "1a", 0, 0, 0], ["Rb", "1b", 0.5, 0.5, 0.3086], ["Cd", "2c", 0.5, 0, 0.6458], ["Sb", "1a", 0, 0, 0.4522], ["Sb", "1b", 0.5, 0.5, 0.8373]], "relaxed_in": "r²SCAN+rVV10", "before_relaxation": {"source": "a calculated one from the Open Quantum Materials Database", "space_group": "P4mm", "cell": {"a": 4.976, "c": 8.84}, "sites": [["Cs", "1a", 0, 0, 0], ["Rb", "1b", 0.5, 0.5, 0.3236], ["Cd", "2c", 0.5, 0, 0.6535], ["Sb", "1a", 0, 0, 0.4603], ["Sb", "1b", 0.5, 0.5, 0.8447]]}}, "values": {"formation_energy_eV_per_atom": -0.516, "energy_above_hull_meV_per_atom": 4, "cohesive_energy_eV_per_atom": 2.16, "band_gap_eV": 0.0, "states_at_fermi_level_per_eV_per_atom": 0.08, "unenhanced_sommerfeld_coefficient_mJ_per_K2_per_mol_of_atoms": 0.2, "density_g_per_cm3": 5.44, "volume_Å3_per_atom": 34.91, "magnetic_order": "none", "formation_energy_with_spin_orbit_eV_per_atom": -0.518, "band_gap_with_spin_orbit_eV": 0.0, "states_at_fermi_level_with_spin_orbit_per_eV_per_atom": 0.08, "dimensions_of_bonding": 3, "is_polar": true, "nearest_neighbours_Å": {"Cd–Sb": 2.97, "Rb–Sb": 3.68, "Cs–Sb": 3.74}, "neighbours": {"Cs": "5 Sb (4 at 3.74 and 1 at 3.95 Å), 4 Cd at 3.94 Å and 4 Rb at 4.39 Å", "Rb": "5 Sb (4 at 3.68 and 1 at 4.11 Å), 4 Cd at 3.83 Å and 4 Cs at 4.39 Å [1 more Sb at 4.61 Å]", "Cd": "4 Sb (2 at 2.97 and 2 at 2.98 Å), 4 Cd at 3.46 Å, 2 Rb at 3.83 Å and 2 Cs at 3.94 Å", "Sb1": "4 Cd at 2.98 Å, 4 Rb at 3.68 Å and 1 Cs at 3.95 Å", "Sb2": "4 Cd at 2.97 Å, 4 Cs at 3.74 Å and 1 Rb at 4.11 Å [1 more Rb at 4.61 Å]"}, "lowest_mixture_of_other_formulas": [{"formula": "CsCdSb", "space_group": "P4/nmm", "share_of_atoms": 0.5, "formation_energy_eV_per_atom": -0.534, "structure_is_by_analogy": true}, {"formula": "RbCdSb", "space_group": "P4/nmm", "share_of_atoms": 0.5, "formation_energy_eV_per_atom": -0.508, "structure_is_by_analogy": true}], "energy_above_that_mixture_meV_per_atom": 4}, "notes_on_the_results": {"notes": ["The states at the Fermi level are averaged over about 0.1 eV. Its bands overlap so little that this average may be what gives it most of them, so they and the Sommerfeld coefficient are only rough.", "Another structure of this formula, one from Alexandria in space group P-3m1, lies 11 meV per atom above the crystal.", "No lower state came from starting with parallel spins.", "It has no gap, as the valence and conduction bands overlap, by at least 0.12 eV.", "With spin–orbit coupling it has no gap, as the valence and conduction bands overlap by at least 0.11 eV. Without it there is none, as they overlap by at least 0.12 eV. The two overlaps come from different k-points, so a change in them needn't all be the coupling's.", "Its bands, in r²SCAN+rVV10, touch or overlap only slightly, and that functional can close a real gap."], "on_the_method": {"known_error": "On compounds with a large volume per atom in our tests, it missed measured formation enthalpies by 0.06 eV per atom and volumes by 1.7% on average. Its competing phases and elements may have used any of our builds. Put on one zero, their energies agreed within 0.13 meV per atom in nine of ten, but about one magnetic run in fifty ended in another state."}}, "run_times": {"relaxation_and_ground_state": ["The learned potential PET-MAD, first guess at the structure, which DFT may not use (6 atoms): 9 s on 4 vCPUs (Intel Xeon).", "r²SCAN+rVV10 single point, 5 runs (6 atoms): from 11 s (150 k-points, light settings) to 33 s (75 k-points, spin-polarised) on 4 vCPUs (Intel Xeon), summing to 1.8 min.", "r²SCAN+rVV10 relaxation (6 atoms, 192 k-points, 7 steps): 49 s on 4 vCPUs (Intel Xeon).", "r²SCAN+rVV10 single point with band energies, 2 runs (6 atoms, 192 k-points): 13 s (bands at 123 k-points) and 22 s (bands at 342 k-points) on 16 vCPUs (Intel Xeon).", "r²SCAN+rVV10 single point with band energies, 2 runs (6 atoms, 192 k-points): 19 s (bands at 11 k-points) and 23 s (bands at 14 k-points) on 4 vCPUs (Intel Xeon).", "r²SCAN+rVV10 single point with density of states (6 atoms, 108 k-points, 864-point k-mesh for the density of states): 25 s on 4 vCPUs (Intel Xeon).", "r²SCAN+rVV10+SOC single point with density of states (6 atoms, 108 k-points, 864-point k-mesh for the density of states): 95 s on 16 vCPUs (Intel Xeon).", "r²SCAN+rVV10+SOC single point with band energies, 2 runs (6 atoms, 108 k-points): 12 s (with a search for the band edges over many further k-points) and 14 s (bands at 13 k-points) on 16 vCPUs.", "Together these used 57 vCPU-minutes."]}}